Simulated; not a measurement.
{"film": "amorphous HfSiO₄", "guest": "Sb", "charge": "+3", "method": "Plane-wave PAW DFT in our DFT code, at Γ, in fixed periodic cells with one added atom of the guest. Many starts were proposed by a learned potential, and r²SCAN found every structure here, with a cutoff of 330 eV, coarse grids and a held total spin. Energies are single points at those structures, with a free spin and the program's search for lower electronic states, in r²SCAN, r²SCAN+rVV10 and PBEsol at 570 eV, and in HSE06 and DD-PBE0 at 510 eV. (The cutoffs are smooth, and the program's warnings quote their upper ends, 10% higher.) Another method may prefer another site, spin or path than r²SCAN's. DD-PBE0 is PBE0 with 1/ε∞ of exact exchange, here 0.33. A full shell with a wide gap was tested for a magnetic state only in r²SCAN. There is no spin–orbit coupling, and no thermal or zero-point term. A cell's highest filled and lowest empty Kohn–Sham levels are given where they lie at the guest, shifted for its images, which can put them outside the gap.", "cells": "The film is modelled by 6 periodic cells, with no surface, which were chosen from 8 for a low energy, a wide gap and few dangling bonds. First the learned potential PET-MAD-S 1.6 quenched them from the melt at a median rate of about 70 K/ps, with springs to keep hot anions from pairing. r²SCAN, in an earlier build of our DFT code, then aged each by keeping whichever of over 100 local disturbances lowered it, and r²SCAN+rVV10 relaxed it to zero stress. This record uses 3 of them.", "check_against_measurements": "This film and charge haven't been checked. In the method's main check, which it missed, singly charged ions' barriers in SiO₂ and As₂Se₃ were about a quarter too low. Six looser comparisons were from 56% too low to 31% too high, and four disputed or doubtful measurements were missed by factors of 2 to 9.", "known_errors": "Cells' barriers scatter by a median 21% of their mean. A missed chain leaves a barrier too high, and a missed site too low. Searched twice as hard from another seed, 11 barriers under 2.8 eV moved by a mean of 7% (37% at worst). Higher ones are usually too high: 11 moved by a mean of 12% (39% at worst), mostly downwards. The RPA, at r²SCAN's structures, differed from 113 full shells' barriers by a mean of 4%, and VASP's r²SCAN from 14 barriers by 1%. In cells four times as large, 9 barriers at charge +1 moved by a mean of 1.4%, and 3 other saddles weren't found again. Real films have rarer and deeper traps, and other defects, than a few small cells do.", "film_alone": {"atoms_in_a_cell": {"Hf": 18, "O": 72, "Si": 18}, "density_g_per_cm3": 5.52, "r²SCAN_permittivity_at_Γ_as_a_median_of_three_cells": {"static": 8.7, "optical": 3.03}, "gap_at_Γ_eV": {"r²SCAN": 4.81, "r²SCAN+rVV10": 4.77, "PBEsol": 4.25, "HSE06": 5.96, "DD-PBE0": 7.52}}, "definitions": "A cell's barrier is the highest top on the lowest chain of hops found that takes the guest from its lowest site to a site at least 10 Å away, and counts from the lowest site. The search, in r²SCAN, pulled the guest from the low sites in many directions, ran elastic bands between some of them, converged the saddles that mattered, and relaxed to both sides of each. The other methods were run only at the first site and r²SCAN's one or two highest tops, so they can miss their own highest. It's that atom's own barrier, with no field and no other defect. The charge is the whole cell's, and the barrier has no correction for its images. The film's strain energy is that of its atoms as they stand, with the guest taken away, over the untouched film. Its lasting change compares the last site with the first, each emptied and relaxed. Two of the film's atoms count as bonded up to 0.33 Å over their covalent radii's sum, unless both are Si, Ge, B or P and they share two or more N, O or C neighbours. A bond is listed as broken or made only if their distance also changes by over 0.5 Å, and a metal's contacts with metals, Si or Ge aren't listed.", "this_charge's_mean_energy_over_the_stablest_at_mid-gap_eV": {"r²SCAN": 0.0, "HSE06": 0.0}, "mean_barrier_eV": {"r²SCAN": 3.37, "r²SCAN+rVV10": 3.36, "PBEsol": 3.12, "HSE06": 3.48, "DD-PBE0": 3.6}, "methods_spread_percent_of_r²SCAN's": 14, "methods_agree_on_the_cells'_order": true, "rates": {"about": "log₁₀ of the rate a second of such a move, from each method's mean barrier, with an assumed prefactor of 10¹³ a second, no field, and the film and the charge unchanged. An error of 0.2 eV is 1.5 powers of ten at 400 °C.", "100 °C": {"r²SCAN": -32.5, "r²SCAN+rVV10": -32.4, "PBEsol": -29.1, "HSE06": -34.0, "DD-PBE0": -35.6, "r²SCAN's_slowest_and_fastest_cells": [-40.5, -28.3]}, "400 °C": {"r²SCAN": -12.2, "r²SCAN+rVV10": -12.2, "PBEsol": -10.4, "HSE06": -13.1, "DD-PBE0": -14.0, "r²SCAN's_slowest_and_fastest_cells": [-16.6, -9.9]}}, "by_cell": {"cell 1": {"search": "4 paths that a learned potential proposed, 247 pulls and 9 bands met 109 sites and 27 converged saddles, in 9,839 force calls, of which the last 5,127 gained little or nothing.", "barrier_eV": {"r²SCAN": 3.05, "r²SCAN+rVV10": 3.08, "PBEsol": 2.74, "HSE06": 3.01, "DD-PBE0": 3.06}, "r²SCAN": {"lowest_site": {"film's_bonds_changed": {"broken": {"Hf–O": 2}, "made": {"Hf–O": 3}}, "neighbours_Å": "O 2.00, O 2.12, O 2.29, O 2.38", "guest's_Bader_charge_e": 2.07, "cell's_moment_μB": 0, "film's_strain_energy_eV": 4.11, "atoms_within_3.6_Å_of_the_guest_xyz": "O 1.72 -0.96 -0.31; O 0.62 1.92 -0.64; O 0.25 0.69 2.17; O -0.23 -0.30 -2.35; O 0.08 -2.50 1.45; O -2.53 0.52 -1.49; O -2.84 -1.22 0.42; Si -1.57 0.62 -2.77; Si -0.86 1.98 2.51; Si 0.15 3.38 0.04; Si 3.20 -0.32 -1.11; O 2.58 0.79 -2.14; Si 1.50 0.12 3.14; O -2.34 1.68 2.00; O -0.22 3.14 1.59; Hf 2.05 -2.71 1.04; O 2.38 -1.10 2.44; O -0.91 2.08 -2.78; Si -0.18 -1.81 -3.10"}, "highest_top": {"distance_from_the_lowest_site_Å": 8.8, "film's_bonds_changed_since_then": {"broken": {"Hf–O": 4, "Si–O": 1}, "made": {"Hf–O": 4, "Si–O": 1}}, "neighbours_Å": "O 2.06, O 2.08, O 2.17, O 2.53, O 2.55", "guest's_Bader_charge_e": 2.03, "cell's_moment_μB": 0, "lowest_empty_level": {"over_the_film's_valence_edge_eV": 2.01, "share_on_the_guest": 0.54}, "film's_strain_energy_eV": 6.21, "atoms_within_3.6_Å_of_the_guest_xyz": "O 0.48 0.69 -1.88; O -1.24 -1.22 -1.14; O 0.54 2.02 0.56; O 0.15 -2.19 1.26; O -1.96 1.40 -0.85; Hf -0.40 2.58 -1.72; O -1.16 1.59 2.43; Si 0.23 2.34 2.15; O 2.99 -0.06 -1.23; Hf -2.13 -0.03 -2.56; Si 1.77 -2.53 1.44; Hf 2.03 -0.66 -2.83; Si -1.00 -3.31 0.92; O 2.71 -1.33 1.94; O 1.33 -2.47 -2.25"}, "hops": [{"top_eV": 1.93, "neighbours_at_the_top_Å": "O 1.97, O 2.35, O 2.38, O 2.45, O 2.58, O 2.61", "next_site_eV": 0.49, "neighbours_there_Å": "O 1.99, O 2.09, O 2.13, O 2.59", "guest_moves_Å": 6.0, "film's_largest_move_Å": 0.5, "lesser_sites_passed": 6}, {"top_eV": 2.39, "neighbours_at_the_top_Å": "O 2.17, O 2.18, O 2.23, O 2.48, O 2.52, O 2.64", "next_site_eV": 0.58, "neighbours_there_Å": "O 2.01, O 2.06, O 2.08", "guest_moves_Å": 4.6, "film's_largest_move_Å": 0.7, "lesser_sites_passed": 1}, {"top_eV": 2.22, "neighbours_at_the_top_Å": "O 1.87, O 2.16, O 2.49", "next_site_eV": 1.53, "neighbours_there_Å": "O 1.88, O 2.17, O 2.18", "guest_moves_Å": 3.1, "film's_largest_move_Å": 2.2, "lesser_sites_passed": 3}, {"top_eV": 2.44, "neighbours_at_the_top_Å": "O 1.88, O 2.21, O 2.57, O 2.58", "next_site_eV": 1.05, "neighbours_there_Å": "O 2.01, O 2.08, O 2.09", "guest_moves_Å": 2.8, "film's_largest_move_Å": 1.8}, {"top_eV": 2.55, "neighbours_at_the_top_Å": "O 1.99, O 2.06, O 2.16", "next_site_eV": 1.99, "neighbours_there_Å": "O 2.01, O 2.07, O 2.12, O 2.23", "guest_moves_Å": 2.2, "film's_largest_move_Å": 0.9, "lesser_sites_passed": 2}, {"top_eV": 3.05, "neighbours_at_the_top_Å": "O 2.06, O 2.08, O 2.17, O 2.53, O 2.55", "next_site_eV": 1.91, "neighbours_there_Å": "O 1.94, O 2.08, O 2.25, O 2.55", "guest_moves_Å": 3.9, "film's_largest_move_Å": 1.2, "lesser_sites_passed": 3}], "film's_bonds_changed_at_the_end": {"broken": {"Hf–O": 5, "Si–O": 1}, "made": {"Hf–O": 2, "Si–O": 1}}, "lasting_change_in_the_film_eV": 0.0}}, "cell 2": {"search": "21 paths that a learned potential proposed, 574 pulls and 23 bands met 228 sites and 86 converged saddles, in 23,224 force calls, of which the last 4,789 gained little or nothing. It had gone on from a lower site that was found after it first ended.", "barrier_eV": {"r²SCAN": 3.96, "r²SCAN+rVV10": 3.91, "PBEsol": 3.63, "HSE06": 4.19, "DD-PBE0": 4.32}, "r²SCAN": {"lowest_site": {"film's_bonds_changed": {"broken": {"Hf–O": 6}, "made": {"Hf–O": 3}}, "neighbours_Å": "O 1.99, O 2.07, O 2.15, O 2.61", "guest's_Bader_charge_e": 2.08, "cell's_moment_μB": 0, "lowest_empty_level": {"over_the_film's_valence_edge_eV": 3.52, "share_on_the_guest": 0.38}, "film's_strain_energy_eV": 5.07, "atoms_within_3.6_Å_of_the_guest_xyz": "O -1.45 -1.06 -0.85; O -0.18 -1.61 1.29; O 1.13 -1.53 -1.01; O -1.80 1.54 -1.11; O -1.51 1.42 1.80; O 1.66 -0.01 2.46; O 2.41 1.69 0.65; Hf -0.40 -2.98 -0.23; O 1.11 2.84 -1.21; Si 2.10 1.48 2.21; Hf -3.01 -0.04 -1.62; Si 1.09 -2.06 -2.55"}, "highest_top": {"distance_from_the_lowest_site_Å": 9.8, "film's_bonds_changed_since_then": {"broken": {"Hf–O": 6, "Si–O": 1}, "made": {"Hf–O": 6, "Si–O": 1}}, "neighbours_Å": "O 1.93, O 2.04, O 2.57", "guest's_Bader_charge_e": 1.97, "cell's_moment_μB": 0, "lowest_empty_level": {"over_the_film's_valence_edge_eV": 1.17, "share_on_the_guest": 0.55}, "film's_strain_energy_eV": 4.38, "atoms_within_3.6_Å_of_the_guest_xyz": "O 1.56 -0.41 -1.05; O 0.17 1.79 -0.97; O -1.16 -2.24 0.52; O -0.41 2.35 1.45; O -2.36 0.38 1.60; O -0.01 0.13 2.90; Si -0.82 2.82 -0.07; O -2.87 -0.14 -0.84; O 2.43 1.66 0.78; Hf -1.27 -1.48 2.43; O 0.94 -2.16 2.20; Hf 2.38 1.71 -1.39; Si -3.14 1.01 0.27; O -2.36 2.34 -0.22; O -0.24 -2.75 -1.98; Si -0.54 -3.35 -0.49; Si 3.05 -1.15 -1.06"}, "hops": [{"top_eV": 0.79, "neighbours_at_the_top_Å": "O 2.00, O 2.05, O 2.14", "next_site_eV": 0.36, "neighbours_there_Å": "O 2.01, O 2.04, O 2.15", "guest_moves_Å": 0.1, "film's_largest_move_Å": 1.4}, {"top_eV": 1.83, "neighbours_at_the_top_Å": "O 1.95, O 2.05, O 2.27, O 2.62", "next_site_eV": 0.91, "neighbours_there_Å": "O 2.01, O 2.06, O 2.07", "guest_moves_Å": 3.5, "film's_largest_move_Å": 0.7, "lesser_sites_passed": 2}, {"top_eV": 1.72, "neighbours_at_the_top_Å": "O 1.99, O 2.05, O 2.46, O 2.56", "next_site_eV": 0.93, "neighbours_there_Å": "O 2.02, O 2.13, O 2.16, O 2.43", "guest_moves_Å": 2.1, "film's_largest_move_Å": 0.9, "lesser_sites_passed": 1}, {"top_eV": 3.27, "neighbours_at_the_top_Å": "O 2.05, O 2.08, O 2.56", "next_site_eV": 2.38, "neighbours_there_Å": "O 2.02, O 2.13, O 2.14, O 2.64", "guest_moves_Å": 4.8, "film's_largest_move_Å": 1.0, "lesser_sites_passed": 5}, {"top_eV": 3.47, "neighbours_at_the_top_Å": "O 1.96, O 2.12, O 2.17, O 2.58", "next_site_eV": 2.18, "neighbours_there_Å": "O 1.99, O 2.06, O 2.13, O 2.57", "guest_moves_Å": 0.2, "film's_largest_move_Å": 1.2}, {"top_eV": 3.96, "neighbours_at_the_top_Å": "O 1.93, O 2.04, O 2.57", "next_site_eV": 3.02, "neighbours_there_Å": "O 1.98, O 2.03, O 2.16, O 2.44, O 2.53", "guest_moves_Å": 2.5, "film's_largest_move_Å": 1.2, "lesser_sites_passed": 1}], "film's_bonds_changed_at_the_end": {"broken": {"Hf–O": 7, "Si–O": 1}, "made": {"Hf–O": 7, "Si–O": 1}}, "lasting_change_in_the_film_eV": 0.37}}, "cell 3": {"search": "6 paths that a learned potential proposed, 342 pulls and 12 bands met 100 sites and 33 converged saddles, in 11,710 force calls, of which the last 4,995 gained little or nothing.", "barrier_eV": {"r²SCAN": 3.1, "r²SCAN+rVV10": 3.09, "PBEsol": 3.0, "HSE06": 3.25, "DD-PBE0": 3.42}, "r²SCAN": {"lowest_site": {"film's_bonds_changed": "none", "neighbours_Å": "O 2.05, O 2.05, O 2.12, O 2.45", "guest's_Bader_charge_e": 2.05, "cell's_moment_μB": 0, "lowest_empty_level": {"over_the_film's_valence_edge_eV": 3.28, "share_on_the_guest": 0.43}, "film's_strain_energy_eV": 4.67, "atoms_within_3.6_Å_of_the_guest_xyz": "O -0.31 1.22 -1.61; O 0.80 -1.21 -1.45; O -1.63 -1.24 -0.53; O 1.28 2.05 0.41; O 0.43 -2.09 1.93; O -2.77 0.74 0.69; Si -3.11 -0.64 -0.07; Hf -0.70 -2.55 -2.01; O 3.08 0.31 1.23; Hf 0.18 3.25 -0.78; Hf 0.33 0.33 -3.36; O 2.25 0.59 -2.59; Si 2.84 1.88 0.84; O 2.67 -2.21 0.63; O -0.93 0.40 3.42"}, "highest_top": {"distance_from_the_lowest_site_Å": 6.4, "film's_bonds_changed_since_then": {"broken": {"Hf–O": 3}, "made": {"Hf–O": 2}}, "neighbours_Å": "O 1.94, O 2.27, O 2.42, O 2.50, O 2.56", "guest's_Bader_charge_e": 1.95, "cell's_moment_μB": 0, "lowest_empty_level": {"over_the_film's_valence_edge_eV": 2.26, "share_on_the_guest": 0.46}, "film's_strain_energy_eV": 5.78, "atoms_within_3.6_Å_of_the_guest_xyz": "O 0.68 0.05 1.82; O -1.24 1.77 -0.72; O 1.81 1.60 -0.05; O -0.23 -2.49 -0.02; O -2.56 -0.18 0.13; Si -2.74 1.43 0.14; Si -1.08 1.77 -2.37; Hf 2.81 0.71 1.44; O 0.44 1.39 -2.92; O 2.70 -1.32 1.28; O 0.49 -1.21 -3.02; O -2.11 -1.66 -2.13; Hf 1.19 -1.94 2.61; Si 1.42 0.09 -3.23; O -2.47 1.93 1.64; Hf -0.31 -2.91 -2.09"}, "hops": [{"top_eV": 2.86, "neighbours_at_the_top_Å": "O 1.96, O 2.04, O 2.48", "next_site_eV": 0.8, "neighbours_there_Å": "O 1.97, O 2.04, O 2.06", "guest_moves_Å": 3.6, "film's_largest_move_Å": 1.1}, {"top_eV": 1.6, "neighbours_at_the_top_Å": "O 2.02, O 2.18, O 2.27", "next_site_eV": 0.73, "neighbours_there_Å": "O 2.04, O 2.12, O 2.15, O 2.49", "guest_moves_Å": 2.6, "film's_largest_move_Å": 1.1, "lesser_sites_passed": 1}, {"top_eV": 1.86, "neighbours_at_the_top_Å": "O 2.07, O 2.15, O 2.47, O 2.50", "next_site_eV": 1.51, "neighbours_there_Å": "O 2.06, O 2.10, O 2.18, O 2.42", "guest_moves_Å": 1.6, "film's_largest_move_Å": 1.3}, {"top_eV": 3.1, "neighbours_at_the_top_Å": "O 1.94, O 2.27, O 2.42, O 2.50, O 2.56", "next_site_eV": 1.44, "neighbours_there_Å": "O 2.02, O 2.03, O 2.07, O 2.47", "guest_moves_Å": 3.2, "film's_largest_move_Å": 1.4, "lesser_sites_passed": 5}, {"top_eV": 3.02, "neighbours_at_the_top_Å": "O 1.99, O 2.15, O 2.33, O 2.54", "next_site_eV": 2.12, "neighbours_there_Å": "O 2.00, O 2.06, O 2.19", "guest_moves_Å": 1.9, "film's_largest_move_Å": 1.3}, {"top_eV": 2.69, "top_is": "the highest point of a pull or a band, as no saddle converged", "neighbours_at_the_top_Å": "O 1.95, O 1.99, O 2.58", "next_site_eV": 2.5, "neighbours_there_Å": "O 2.06, O 2.08, O 2.29, O 2.56, O 2.60, O 2.62", "guest_moves_Å": 1.8, "film's_largest_move_Å": 0.7}], "film's_bonds_changed_at_the_end": {"broken": {"Hf–O": 1}, "made": {"Hf–O": 1}}, "lasting_change_in_the_film_eV": 0.0}}}, "run_times": ["further relaxations at one charge, in r²SCAN at the searches' cutoff, in our DFT code, 3 runs (109 atoms): 76 to 83 s each on one H100.", "a stretch of the search for hops, in r²SCAN at the searches' cutoff, in our DFT code, 9 runs (109 atoms): 373 to 985 s each on one H100.", "searches for saddles and their ends with a learned potential, and not DFT, 8 runs (109 atoms): 158 to 390 s each on one shared H100.", "saddles from proposed paths, in r²SCAN at the searches' cutoff, in our DFT code, 4 runs (109 atoms): 88 to 282 s each on one H100.", "bands that could complete a lower chain, in r²SCAN at the searches' cutoff, in our DFT code, 5 runs (109 atoms): 24 to 43 s each on one H100.", "single points in r²SCAN, with the search for lower states, in our DFT code, 11 runs (108 to 109 atoms): 88 to 788 s each on 8 vCPUs (AMD EPYC 9755).", "single points in r²SCAN, then r²SCAN+rVV10, then PBEsol, with the search for lower states, in our DFT code, 7 runs (109 atoms): 146 to 276 s each on 8 vCPUs (AMD EPYC 9755).", "single points in HSE06, then DD-PBE0, with the search for lower states, in our DFT code, 7 runs (109 atoms): 18 to 23 s each on one H100.", "relaxations of the film with the guest taken out, in r²SCAN at the searches' cutoff, in our DFT code, 4 runs (108 atoms): 222 to 533 s each on 4 vCPUs (AMD EPYC 9755)."]}